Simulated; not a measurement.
{"formula": "BiScS2", "space_group": "P1", "property": "effective masses", "method": {"name": "r²SCAN+rVV10 without spin–orbit coupling or phonons, as the bare bands' conductivity masses, averaged over each edge's carriers at 300 K", "program": "The DFT code and BoltzTraP2 26.3.1", "known_error": "In our tests on two lead chalcogenides, of whose gaps spin–orbit coupling takes much, masses without it were about four times the measured ones or more."}, "notes": ["A carrier's mass is the harmonic mean over directions.", "The distance to the next band is the least at one k-point, among the states within 0.1 eV of the edge.", "Coordinates of k are in the reciprocal axes of the conventional cell.", "The remaining notes are on the crystal's structure and ground state.", "Without spin–orbit coupling, the gap in r²SCAN+rVV10 of a compound of Pb, Bi or Po can be far wider than the real one, as it is in PbTe and Bi₂Te₃.", "With spin–orbit coupling a gap in r²SCAN+rVV10 is usually too narrow, so it needn't be nearer the real one than the gap without."], "caution": "Some of these results are doubtful; see the notes after them.", "values": {"electron_mass_mₑ": 0.53, "electron_masses_by_direction_mₑ": {"at 13° from a": 0.3, "at 14° from the normal to the ac plane": 0.55, "at 7° from the normal to the ab plane": 1.7}, "electron_density_of_states_mass_mₑ": 1.3, "effective_density_of_conduction_states_at_300_K_per_cm3": 3.7e+19, "conduction_bottom_at": "near k = (0.36, 0.01, −0.56)", "distance_to_the_next_conduction_band_eV": 0.35, "hole_mass_mₑ": 0.25, "hole_masses_by_direction_mₑ": {"along a": 0.09, "at 9° from [01−1]": 1.9, "at 7° from [011]": 3.1}, "hole_density_of_states_mass_mₑ": 0.7, "effective_density_of_valence_states_at_300_K_per_cm3": 1.5e+19, "valence_top_at": "zone-boundary point k = (0, 0.5, −0.5)", "distance_to_the_next_valence_band_eV": 0.92}, "structure": {"cell": {"a": 3.888, "b": 6.368, "c": 8.165, "alpha": 93.1, "beta": 96.23, "gamma": 90.58}, "sites": [["Bi", "1a", 0, 0, 0], ["Bi", "1a", 0.4846, 0.6393, 0.0018], ["Sc", "1a", 0.1082, 0.4348, 0.4988], ["Sc", "1a", 0.6086, 0.9429, 0.505], ["S", "1a", 0.0673, 0.082, 0.3263], ["S", "1a", 0.1505, 0.7876, 0.6719], ["S", "1a", 0.5751, 0.594, 0.3259], ["S", "1a", 0.6464, 0.2917, 0.6642]], "relaxed_in": "r²SCAN+rVV10", "starting_structure": "a calculated one from the Alexandria database"}, "ground_state": {"method": "r²SCAN+rVV10", "program": "dft", "energy_above_hull_meV_per_atom": 54, "magnetic_order": "none"}, "notes_on_the_results": {"notes": ["Spin–orbit coupling, which is left out, takes much of HSE06's gap, so the real masses may be far from these, and even several times lighter.", "Spin–orbit coupling may invert these bands, which would make these masses false."]}, "run_times": {"this_property": ["r²SCAN+rVV10 single point with band energies, 5 runs (8 atoms, 108 k-points): from 12 s (bands at 320 k-points) to 20 s (bands at 262 k-points) on 16 vCPUs (AMD EPYC), summing to 80 s.", "r²SCAN+rVV10 single point with band energies (8 atoms, 108 k-points, bands at 1 k-point): 15 s on 4 vCPUs (AMD EPYC).", "BoltzTraP2, band interpolation and Boltzmann transport (8 atoms, 3 bands, 651 irreducible k-points): 9 s on 4 vCPUs (AMD EPYC).", "Together these used 23 vCPU-minutes."]}}